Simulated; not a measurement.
{"kind": "the pinning of a ferroelectric domain wall by a point defect", "material": "LiNbO₃", "phase": "the lithium niobate structure (R3c, on hexagonal axes), whose non-polar parent is R-3c", "condition": "on its own relaxed lattice", "wall": "180° wall on (11-20), the Y wall", "defect": "Fe in place of Li, with a charge of +2", "site": "at (0.25, 0.25, 0.25) of the non-polar parent's rhombohedral cell", "method": "Plane-wave PAW DFT at 0 K, with no applied field and no zero-point energy, in our DFT code, whose builds are named with the runs below. The main method is r²SCAN+rVV10, on whose forces the structures were relaxed. The periodic cell has 220 sites and two walls, and is 28 Å long. Its vectors are held at the clean cell's, midway through a step. The defect repeats every 8.9 Å along the wall, one to 82 Å², and every energy is for that area. A uniform background balances its charge, with no correction. Its images make a charged sheet, whose field can attract a wall that is more polarisable than a domain. One wall was put at 4 places, 2.6 Å apart. At each, the defect began on its own site, wherever the switching had carried that, and its diffusion wasn't searched. Deep in a domain the defect lies 9.0 Å or more from either wall. Each time DFT relaxed it, the learned potential PET-MAD then relaxed 11 shaken copies, and DFT tried the lowest other forms that it found, and those from the wall's other places, if any. Switching carries the defect along, and a wall that leaves it behind wasn't calculated. A wall's stated distance leaves out any slide or lean of under a fifth of a step. At its lowest place, the host's moves and any empty site count from a clean cell whose wall lies only about there, which can shift them by 0.1 Å or more. A climbing elastic band joins each place to the next. It began on the clean wall's path, and on another too where PET-MAD found a lower one from other orders of the moving rows. The values in r²SCAN, PBEsol, LDA and HSE06 are single points on the main method's structures, stretched to each one's own lattice, which tend to agree better than separate relaxations would. A step has separate humps for Li's and Nb's crossings, and the LDA's higher one can differ from the main method's, so no barrier is given in the LDA, and its energies at the bands' tops may lie under its own tops. Our DFT code's energies are on a shifted 2×2×1 k-mesh, at a cutoff of 540 eV (510 in HSE06). Its search for lower electronic states was on for each of those points, and the defect's were spin-polarised.", "numerical_checks": "For 55 cases in AlN, GaN and ZnO, a cell of 1.5 or 2 times the area, with longer columns, changed 54 bindings by 0.012 eV on average (7% of their mean size, and 0.15 eV at most, though some under 0.04 eV rose by half or more), and one by 0.22 eV, or 46% (GaN's N vacancy with a charge of +3, which took another form in the wider cell). But the barrier through the defect, less the clean wall's, fell in 46 of the 47 that have one, on average by about 100% of its mean size, and in nine enough to change its sign. For three defects in PbTiO₃, at 2.25 times the area, those two changes were 27% and 87%. For six at HfO₂'s Pbca wall, at twice the area, they were 7% and 104%, and for a charged vacancy the second changed sign. At another of HfO₂'s (010) walls three bindings fell by 8 to 38%, most for a charged vacancy that had held the wall partway through a step. So barriers, and such bindings, hold only for the cell that is named. Other walls of fluorites, and the niobates, hadn't been compared so. In 16 cases VASP's bindings on the same structures differed by 4% on average. Three times as many shaken copies changed none of 15 defects in AlN, HfO₂ and PbTiO₃ by over 1 meV, but shakes can miss a lower form altogether. Only fluorites can have had such starts, and the method says if they did. ", "series": ["The 180° wall on (11-20), the Y wall, in LiNbO₃, on its own relaxed lattice, with a defect at (0.25, 0.25, 0.25) of the non-polar parent's rhombohedral cell, in a supercell of 220 sites, changing the defect"], "lab_check": "No measured barrier or binding energy was found, nor any directly measured wall energy, so those are unchecked. The main method met all three marks on walls' structure, which were set beforehand. Across LiNbO₃'s Y wall Nb's shift changes by 55.5 pm, against an imaged 55 (1% more), and goes from −90% to +90% in 4.8 Å, against 2.6 to 5.2 (arXiv:1807.06525). The Y wall is 11% lower than the X wall, and is the one that real domains favour (as quoted in arXiv:1611.02059).", "frame": "The wall lies in the xy plane, with the domain A above it and B below, and a step moves it upwards, so that B grows. From the non-polar parent, A's cations are shifted against its anions towards +x, and B's towards −x, and at a 90° wall both towards +z as well. A row is a line of atoms along x.", "meanings": "The binding energy is how far the lowest of the wall's places lies below the defect deep in the domain that it prefers. It's about zero or negative for a defect that repels the wall. The highest climb is the largest rise from any place to a later one as the wall passes, where steps beyond those calculated are taken to have the clean barrier.", "binding_energy_eV": {"r²SCAN+rVV10": 0.037, "r²SCAN": 0.039, "PBEsol": 0.035, "LDA": 0.028, "HSE06": 0.041}, "energy_deep_in_B_less_that_deep_in_A_eV": {"r²SCAN+rVV10": 0.0, "r²SCAN": 0.0, "PBEsol": 0.001, "LDA": 0.002, "HSE06": 0.0}, "clean_wall's_barrier_eV": {"r²SCAN+rVV10": 0.212, "r²SCAN": 0.213, "PBEsol": 0.172}, "barrier_of_the_step_through_the_defect_upwards_and_downwards_eV": {"r²SCAN+rVV10": [0.723, 0.792], "r²SCAN": [0.711, 0.786], "PBEsol": [0.585, 0.646], "HSE06": [0.755, 0.838]}, "highest_climb_to_pass_the_defect_upwards_and_downwards_eV": {"r²SCAN+rVV10": [0.829, 0.8], "r²SCAN": [0.819, 0.79], "PBEsol": [0.676, 0.646], "HSE06": [0.868, 0.841]}, "as_the_wall_passes": {"states": ["defect deep in A", "wall 3.9 Å below the defect", "top of band 1", "wall 1.3 Å below the defect", "top of band 2", "wall 1.3 Å above the defect", "top of band 3", "wall 3.8 Å above the defect", "defect deep in B"], "energies_eV": {"r²SCAN+rVV10": [0.0, -0.037, 0.109, 0.07, 0.793, 0.001, 0.193, -0.007, 0.0], "r²SCAN": [0.0, -0.039, 0.101, 0.069, 0.78, -0.006, 0.186, -0.01, 0.0], "PBEsol": [0.0, -0.035, 0.084, 0.056, 0.641, -0.005, 0.15, -0.004, 0.001], "LDA": [0.0, -0.028, 0.084, 0.051, 0.683, 0.004, 0.139, 0.01, 0.002], "HSE06": [0.0, -0.042, 0.09, 0.071, 0.826, -0.012, 0.183, -0.015, 0.0]}}, "in_r²SCAN+rVV10": {"clean_wall_energy_mJ_per_m2": 174, "single_domain": {"lattice_Å": {"a": 5.117, "c": 13.838}, "change_of_polarisation_as_the_wall_passes_by_Berry_phases_µC_per_cm2": 165.4}, "deep_in_A": {"Fe in place of Li": {"distances_to_the_nearest_counter_ions_Å": [1.96, 1.96, 1.96, 2.09, 2.1, 2.13], "Bader_charge": 1.87, "moment_µB": 4.07}, "furthest_move_of_a_host_atom": "O, by 0.14 Å"}, "deep_in_B": {"Fe in place of Li": {"distances_to_the_nearest_counter_ions_Å": [1.96, 1.96, 1.96, 2.09, 2.1, 2.13], "Bader_charge": 1.87, "moment_µB": 4.07}, "furthest_move_of_a_host_atom": "O, by 0.14 Å"}, "at_the_lowest_of_the_wall's_places": {"Fe in place of Li": {"distances_to_the_nearest_counter_ions_Å": [1.94, 1.95, 1.97, 2.07, 2.09, 2.17], "Bader_charge": 1.87, "moment_µB": 4.07}, "furthest_move_of_a_host_atom": "Nb, by 0.11 Å"}}, "from_the_last_filled_level_to_the_first_empty_one_on_the_k-mesh_deep_in_A_deep_in_B_and_at_the_lowest_place_eV": {"r²SCAN+rVV10": [2.18, 2.18, 2.16], "HSE06": [4.02, 4.02, 4.01], "with_the_walls_and_no_defect": {"r²SCAN+rVV10": 3.61, "HSE06": 4.6}}, "structure_in_r²SCAN+rVV10": {"about": "The atoms within 3.9 Å of the defect at the lowest of the wall's places, in Å from it.", "atoms": ["Fe 0.000 0.000 0.000", "O -0.797 1.521 0.911", "O -0.739 -0.031 -1.808", "O -0.771 -1.596 0.860", "O 1.464 1.167 -0.891", "O 1.434 0.114 1.517", "O 1.475 -1.450 -0.649", "Nb 2.999 -0.031 -0.025", "Nb 0.621 1.518 2.607", "Nb 0.626 1.429 -2.704", "Nb 0.629 -3.065 -0.017", "O -0.708 2.712 -1.632", "O -0.792 0.016 3.205", "O -0.775 -2.863 -1.562", "Nb -1.704 -1.495 2.598", "Nb -1.723 2.999 -0.086", "O -3.059 1.479 -0.696", "Nb -1.730 -1.564 -2.604", "O -3.103 -0.225 1.614", "O -3.091 -1.364 -1.028", "Li 2.234 2.877 -0.039", "Li 2.220 -1.495 2.530", "Li 2.210 -1.572 -2.542", "Li -2.338 1.372 -2.571", "Li -2.398 1.451 2.523", "O 1.516 2.972 1.858", "Li -2.413 -2.968 -0.043", "O 1.515 -3.177 1.631"]}, "run_times": ["r²SCAN+rVV10 relaxation of the unit cell in our DFT code, with starts or steps proposed by the learned potential PET-MAD, and its Berry phases (10 atoms): 77 s on 8 vCPUs (AMD EPYC).", "r²SCAN+rVV10 relaxations and elastic bands of a clean wall in our DFT code, with starts or steps proposed by the learned potential PET-MAD (110 atoms): 1,343 s on 8 vCPUs (AMD EPYC).", "r²SCAN+rVV10 single points in our DFT code, with a search for lower electronic states (110 atoms): 279 s on 16 vCPUs (AMD EPYC).", "r²SCAN+rVV10 relaxations and elastic bands of the clean wall in the defect's cell, in our DFT code, with starts or steps proposed by the learned potential PET-MAD (220 atoms): 1,500 s on 32 vCPUs (AMD EPYC).", "r²SCAN+rVV10 relaxations of the defect with the wall at one place, in our DFT code, with starts or steps proposed by the learned potential PET-MAD, 6 runs (220 atoms): 417 to 994 s each on 32 vCPUs (Intel Xeon).", "r²SCAN+rVV10 relaxations in our DFT code, where the defect's forms at the wall's places differed, from each other's: 14 s on 32 vCPUs (Intel Xeon).", "r²SCAN+rVV10 elastic bands of one step of the wall, in our DFT code, with starts or steps proposed by the learned potential PET-MAD, 3 runs (220 atoms): 2,733 to 3,122 s each on 32 vCPUs (Intel Xeon).", "r²SCAN+rVV10 single points in our DFT code, with a search for lower electronic states, 2 runs (220 atoms): 684 to 4,280 s each on 32 vCPUs (Intel Xeon).", "r²SCAN relaxation of the unit cell in our DFT code, with starts or steps proposed by the learned potential PET-MAD, and its Berry phases (10 atoms): 94 s on 8 vCPUs (AMD EPYC).", "r²SCAN single points in our DFT code, with a search for lower electronic states, 2 runs (220 atoms): 611 to 2,505 s each on 32 vCPUs (Intel Xeon).", "PBEsol relaxation of the unit cell in our DFT code, with starts or steps proposed by the learned potential PET-MAD, and its Berry phases (10 atoms): 50 s on 8 vCPUs (AMD EPYC).", "PBEsol single points in our DFT code, with a search for lower electronic states, 2 runs (220 atoms): 187 to 3,360 s each on 32 vCPUs (AMD EPYC 9755, Intel Xeon).", "LDA relaxation of the unit cell in our DFT code, with starts or steps proposed by the learned potential PET-MAD, and its Berry phases (10 atoms): 43 s on 8 vCPUs (AMD EPYC).", "LDA single points in our DFT code, with a search for lower electronic states, 2 runs (220 atoms): 301 to 1,916 s each on 32 vCPUs (Intel Xeon).", "HSE06 relaxation of the unit cell in our DFT code, with starts or steps proposed by the learned potential PET-MAD (10 atoms): 138 s on 8 vCPUs (AMD EPYC).", "HSE06 single points in our DFT code, with a search for lower electronic states (220 atoms): 2,983 s on 60 vCPUs (Intel Xeon).", "HSE06 single points in our DFT code, with a search for lower electronic states (220 atoms): 474 s on one H100."]}